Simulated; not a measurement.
{"formula": "Zr2RhAl3", "space_group": "R-3m", "property": "relaxed structure and formation energy", "method": {"name": "r²SCAN", "program": "dft", "known_error": "On alloys and other crystals with few anions or none in our tests, it missed measured formation enthalpies by 0.05 eV per atom and volumes by 1.5% on average. Its competing phases and elements may have used one too. Put on one zero, their energies agreed within 0.13 meV per atom in nine of ten, but about one magnetic run in fifty ended in another state."}, "notes": ["A learned potential took the relaxation's first steps, and DFT finished it. No distortion of lower symmetry was looked for, except any that an order of spins or orbitals brings, so the crystal may be unstable against one.", "The hull is built from a list of measured and predicted phases of these elements, in the same method. Most of those were relaxed by a learned potential and then loosely by DFT, which in a few left the potential's cell as it was.", "In our tests the cohesive energies of 22 transition metals missed by 0.4 eV per atom on average, and a compound carries its elements' errors in proportion.", "The states at the Fermi level are averaged over about 0.1 eV.", "The formation energy is relative to ω-Zr (lower in r²SCAN than its usual form), fcc Rh and fcc Al."], "structure": {"cell": {"a": 5.302, "c": 12.621}, "sites": [["Zr", "6c", 0, 0, 0.372], ["Rh", "3a", 0, 0, 0], ["Al", "9d", 0.5, 0, 0.5]], "relaxed_in": "r²SCAN", "before_relaxation": {"source": "a calculated one, made by putting other elements into a structure from the Materials Project or the Crystallography Open Database and relaxing it with the learned potential PET-OMat", "space_group": "R-3m", "cell": {"a": 5.322, "c": 12.647}, "sites": [["Zr", "6c", 0, 0, 0.374], ["Rh", "3a", 0, 0, 0], ["Al", "9d", 0.5, 0, 0.5]]}}, "values": {"formation_energy_eV_per_atom": -0.785, "energy_above_hull_meV_per_atom": 8, "cohesive_energy_eV_per_atom": 5.38, "band_gap_eV": 0.0, "states_at_fermi_level_per_eV_per_atom": 0.72, "unenhanced_sommerfeld_coefficient_mJ_per_K2_per_mol_of_atoms": 1.7, "density_g_per_cm3": 5.94, "volume_Å3_per_atom": 17.07, "magnetic_order": "none", "dimensions_of_bonding": 3, "is_polar": false, "nearest_neighbours_Å": {"Rh–Al": 2.6, "Zr–Al": 3.01}, "neighbours": {"Zr": "9 Al (3 at 3.01 and 6 at 3.10 Å), 3 Rh at 3.10 Å and 4 Zr (3 at 3.21 and 1 at 3.23 Å)", "Rh": "6 Al at 2.60 Å and 6 Zr at 3.10 Å [icosahedron]", "Al": "2 Rh at 2.60 Å, 4 Al at 2.65 Å and 6 Zr (2 at 3.01 and 4 at 3.10 Å) [icosahedron]"}, "lowest_mixture_of_other_formulas": [{"formula": "Zr6Rh7Al16", "space_group": "Fm-3m", "share_of_atoms": 0.62, "formation_energy_eV_per_atom": -0.901, "structure_is_from": "the Materials Project"}, {"formula": "Zr4Al3", "space_group": "P6/mmm", "share_of_atoms": 0.329, "formation_energy_eV_per_atom": -0.512, "structure_is_from": "the Materials Project"}, {"formula": "ZrRhAl", "space_group": "P-62m", "share_of_atoms": 0.051, "formation_energy_eV_per_atom": -0.918, "structure_is_by_analogy": true}], "energy_above_that_mixture_meV_per_atom": -12}, "notes_on_the_results": {"notes": ["The crystal lies 8 meV per atom above another structure of this formula, one from Alexandria in space group P6_3/mmc. That structure has a formation energy of −0.794 eV per atom and 17.1 Å³ per atom, and is listed with 12 atoms in its primitive cell. On its own mesh of k-points, that structure's gap is zero in r²SCAN.", "No lower state came from starting with parallel or opposed spins. The first, coarse run had moments, which died in the relaxation."]}, "run_times": {"relaxation_and_ground_state": ["The learned potential PET-MAD, first guess at the structure, which DFT may not use (6 atoms): 9 s on 4 vCPUs (Intel Xeon).", "r²SCAN single point, 15 runs: from 7 s (6 atoms, 7×7×7 k-mesh, light settings) to 19 s (12 atoms, 200 k-points, spin-polarised, light settings) on 4 vCPUs (AMD EPYC), summing to 3.0 min.", "r²SCAN single point, 2 runs (12 atoms, 200 k-points, spin-polarised, light settings): 13 s each on 16 vCPUs (AMD EPYC).", "r²SCAN relaxation, 2 runs (6 atoms, 7×7×7 k-mesh, spin-polarised, 4 steps): 9 to 13 s each on 16 vCPUs (AMD EPYC).", "r²SCAN single point with band energies (6 atoms, 448 k-points, bands at 247 k-points): 24 s on 4 vCPUs (AMD EPYC).", "Together these used 27 vCPU-minutes."]}}